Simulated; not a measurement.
{"subject": "A step of wet etching: the Si–C bond of SiF₃–CH₃, attacked in water by H₂SO₅, as an oxidant, with 3 further water molecules", "context": "The cluster is a free molecule that stands for one site of a low-k organosilicate, with no lattice to hold it. The etchant is met in sulfuric acid with H₂O₂. Clusters and etchants are crossed systematically, so this needn't be a workable etch, and one step's rate isn't a film's etch rate.", "cluster_smiles": "F[Si:1](F)(F)[CH3:2]", "etchant_smiles": "[OH:3][O:4]S(O)(=O)=O", "numbered_atoms": "1 is the centre, 2 leaves it, and 3 or an atom like it attacks, and parts from 4. Protons on N, O, S and halogens are free to move, so the names are of the starting forms.", "total_charge": 0, "method": {"search": "A learned potential (OrbMol-v2), with a correction for the solvent that we fitted to DFT, searched at random for the complexes, intermediates and saddles, with protons passing directly or by way of the other molecules. It kept only paths on which the named etchant breaks the named bond, though a water may bind the centre too, and which leave the cluster's other bonds whole. So an attack by another of the molecules, on another bond or on a capping group may be faster. Most of that search ran on a quicker network that we taught to copy the potential, which then refined the lowest. All structures are closed shells, so no path by way of radicals, or of the solid's own electrons and holes, was searched.", "structures_and_vibrations": "B3LYP-D4 in PySCF, in a C-PCM continuum of water with SMD's radii (but at least 2 Å for metals), then converged the lowest candidates, followed each saddle downhill to both its ends by relaxations in short steps, and gave the vibrations, by differences of its forces. Its basis is def2-SVP on H to F, and def2-TZVP on heavier atoms without the main groups' f functions, with diffuse functions on N, chalcogens and halogens. Every structure, vibration and energy here is from DFT or beyond. ", "energies": "Final energies are single points by PySCF, in the def2-TZVPD basis with density fitting, in SMD's continuum of water at 25 °C, with SMD18's radii for Br and I and at least 2 Å for each metal. Elements past Kr have def2's scalar-relativistic core potentials, and there is no other relativity, no spin–orbit coupling and no counterpoise correction. The second continuum is C-PCM, with 1.2 times the van der Waals radii (1.32 Å for H, and at least 2.4 Å for metals) and no surface tensions. The values in a vacuum are on the same structures. There most ions with two or more negative charges don't bind their last electrons, which only the basis holds in. CCSD(T) is a composite estimate of its basis limit in a vacuum, with ωB97M-V's solvation energy added: Hartree–Fock in quadruple zeta, MP2's correlation extrapolated from triple and quadruple zeta (both by PySCF), and Psi4's DLPNO-CCSD(T) less its local MP2 in triple zeta, with its normal cut-offs, but for a tight one on pairs and looser ones on triples. The bases are jun-cc-pV(n+d)Z for H, B to F and Al to Cl, cc-pwCVnZ for the d block, and aug-cc-pwCVnZ less its highest diffuse shell for the heavier p block, with core potentials from Cu on. The d block's outer cores and the heavier p block's d shells are correlated, and other cores are frozen. On 14 small reactions of ours, the local approximation was 0.014 eV (0.6% of their mean size) from canonical CCSD(T) on average, and at most 0.04 eV (3%), and bound every complex a little too weakly.", "charges_and_bond_orders": "Charges, Wiberg's bond orders (both in intrinsic atomic orbitals) and frontier levels are ωB97M-V's in SMD. Atoms are numbered by their lines in that point's own structure, and angles are in degrees.", "free_energies": "A free energy adds to each method's energy the zero-point and thermal terms of a rigid rotor and harmonic oscillator, with Grimme's free-rotor entropy for soft modes, at 1 mol/L. Each state is the lowest arrangement that was found for it, with no symmetry number or entropy of conformers, so values are for one bond. Changes of conformer and of hydrogen bonds, the moves of protons away from an intermediate's centre or within the reactants' and products' complexes, and a metal's uptake of water are all taken to be fast.", "barriers_and_rates": "The barrier is the largest rise in free energy along the path, from the separate reactants, their complex, or any intermediate that is reached before that rise's top. B3LYP-D4, with estimated thermal terms, judges which minima off the path are so reached. But where such a minimum seemed deep enough to raise the barrier, and its way in lay within about 30 kJ/mol of that top, ωB97M-V at 25 °C settles it for all methods. Every method's barrier is along the path that is lowest by ωB97M-V, which needn't be its own lowest. Rates are Eyring's, with no tunnelling or recrossing. The continuum is that of pure water at 25 °C at every temperature, which is a rough stand-in for a hot or concentrated bath, and its own entropy is counted in the energy. Bringing molecules together costs a gas's entropy here, so a barrier from the separate reactants probably grows too fast with temperature, by roughly 15 kJ/mol in 100 K, and these rates give no reliable activation energy."}, "known_errors": "These calculations missed their check against measurements, in every method. On 31 measured rates of molecules in water, ωB97M-V's barriers are 13 kJ/mol (17%) off on average, which is over a hundredfold in rate. It orders 49 of 53 clearly different pairs of molecules' rates rightly, but its differences are about as far off as the measured ones are large. Against 19 etch rates of Si, Ge and their compounds, each taken as one site's barrier, it's 27 kJ/mol (30%) off, and orders only 16 of 21 clear pairs rightly, so it doesn't predict selectivities. Its 22 activation energies are 30 kJ/mol (51%) too low on average. No molecule tested an oxidation, fluoride's attack on Si, or any bond of Si or Ge but Si–O, and nothing tested HfO₂, ZrO₂, a low-k film or any III–V compound but AlN. In our oxidations by peroxides, ωB97M-V is on average 14 kJ/mol (about 12% of the barrier) above CCSD(T) at 100 highest saddles whose O–O is over 1.7 Å, by up to 49, but on average level with it at 292 shorter ones. So a barrier with a long O–O is probably too high, and its choice between two mechanisms with unlike O–O lengths is unreliable. The products' complex is the lowest oxidised form that was found, which may lie further steps beyond the last saddle. In our own tests, three new searches in place of the one, with an earlier and less thorough way of following them up, moved 102 barriers by 4 kJ/mol (6%) on average, 13 of them by over 10, and by at most 26. Converging and vibrating the structures again in a triple-zeta basis on every atom moved 21 smaller cases' barriers by 1.2 kJ/mol (1.4%) on average, and by at most 4. The forces leave out the grid's response. Adding it, on a finer grid, moved 34 structures' free energies by 0.3 kJ/mol on average (0.4% of a typical barrier), and by at most 3.", "separate_reactants": {"about": "The zero of every level is the cluster alone at 1 mol/L, and the etchant together with its waters at 1 mol/L, each in the continuum. That leaves out the coming together of HSO₅⁻ and H₃O⁺ from a dilute bath, whose free energy is +20 kJ/mol by ωB97M-V at 1 mol/L, from three waters round each.", "cluster": {"centre": "Si2", "centre's_charge": 2.04, "centre's_neighbours": [{"atoms": "Si2–C1", "group": "CH₃, which leaves", "length_ang": 1.815, "bond_order": 0.85, "charge": -0.97}, {"atoms": "Si2–F3", "group": "F", "length_ang": 1.599, "bond_order": 0.65, "charge": -0.57, "hydrogen_bonds_accepted": 0, "angle_from_the_leaving_atom": 113}, {"atoms": "Si2–F4", "group": "F", "length_ang": 1.599, "bond_order": 0.65, "charge": -0.57, "hydrogen_bonds_accepted": 0, "angle_from_the_leaving_atom": 113}, {"atoms": "Si2–F5", "group": "F", "length_ang": 1.599, "bond_order": 0.65, "charge": -0.57, "hydrogen_bonds_accepted": 0, "angle_from_the_leaving_atom": 113}], "highest_filled_eV": -12.514, "lowest_empty_eV": 0.85}, "etchant_with_its_waters": {"molecules": "HSO₅⁻ + H₃O⁺ + 2 H₂O", "highest_filled_eV": -10.793}}, "mechanism": "oxidation in several steps", "lowest_path_found": [{"point": "the reactants' complex", "molecules": "HSO₅⁻ + SiCH₃F₃ + H₃O⁺ + 2 H₂O", "free_energy_at_25_C_kJ_per_mol": {"ωB97M-V": 27.5, "PBE0-D3(BJ)": 28.3, "r²SCAN-D4": 26.2, "LC-ωPBE-D3(BJ)": 27.8, "ωB97M-V in C-PCM": 28.0}, "energy_without_thermal_terms_by_ωB97M-V_kJ_per_mol": -16.4, "centre": "Si2", "centre's_charge": 2.02, "centre's_neighbours": [{"atoms": "Si2–C5", "group": "CH₃, which leaves", "length_ang": 1.814, "bond_order": 0.86, "charge": -0.96}, {"atoms": "Si2–F1", "group": "F", "length_ang": 1.608, "bond_order": 0.63, "charge": -0.56, "hydrogen_bonds_accepted": 1, "angle_from_the_leaving_atom": 114}, {"atoms": "Si2–F3", "group": "F", "length_ang": 1.601, "bond_order": 0.65, "charge": -0.57, "hydrogen_bonds_accepted": 0, "angle_from_the_leaving_atom": 112}, {"atoms": "Si2–F4", "group": "F", "length_ang": 1.595, "bond_order": 0.66, "charge": -0.57, "hydrogen_bonds_accepted": 0, "angle_from_the_leaving_atom": 115}], "imaginary_modes_counted_as_real_per_cm": ["34i"]}, {"point": "saddle 1", "what": "Between the two ends of its descents, Si2–O6 forms and H18 moves from O6 to O13.", "unstable_mode_per_cm": "239i", "that_mode_mostly_changes": ["O6–H18", "O13–H18"], "free_energy_at_25_C_kJ_per_mol": {"ωB97M-V": 71.2, "PBE0-D3(BJ)": 71.7, "r²SCAN-D4": 61.8, "LC-ωPBE-D3(BJ)": 69.3, "ωB97M-V in C-PCM": 86.0}, "energy_without_thermal_terms_by_ωB97M-V_kJ_per_mol": 21.3, "note": "By ωB97M-V, with the thermal terms, it lies under a neighbouring minimum, and so is no barrier from that side.", "centre": "Si2", "centre's_charge": 1.93, "centre's_neighbours": [{"atoms": "Si2–C5", "group": "CH₃, which leaves", "length_ang": 1.856, "bond_order": 0.79, "charge": -0.94}, {"atoms": "Si2–F1", "group": "F", "length_ang": 1.627, "bond_order": 0.61, "charge": -0.59, "hydrogen_bonds_accepted": 0, "angle_from_the_leaving_atom": 123}, {"atoms": "Si2–F3", "group": "F", "length_ang": 1.679, "bond_order": 0.54, "charge": -0.64, "hydrogen_bonds_accepted": 0, "angle_from_the_leaving_atom": 96}, {"atoms": "Si2–F4", "group": "F", "length_ang": 1.633, "bond_order": 0.61, "charge": -0.6, "hydrogen_bonds_accepted": 0, "angle_from_the_leaving_atom": 123}, {"atoms": "Si2–O6", "group": "O(O)", "length_ang": 1.94, "bond_order": 0.37, "charge": -0.45, "hydrogen_bonds_accepted": 1, "angle_from_the_leaving_atom": 87}], "other_changing_bonds": [{"atoms": "O6–H18", "length_ang": 1.267, "bond_order": 0.36}, {"atoms": "O13–H18", "length_ang": 1.154, "bond_order": 0.47}]}, {"point": "intermediate 1", "what": "an adduct", "molecules": "SiCH₃SO₅F₃²⁻ + 2 H₃O⁺ + H₂O", "free_energy_at_25_C_kJ_per_mol": {"ωB97M-V": 78.3, "PBE0-D3(BJ)": 80.2, "r²SCAN-D4": 73.2, "LC-ωPBE-D3(BJ)": 79.8, "ωB97M-V in C-PCM": 91.6}, "energy_without_thermal_terms_by_ωB97M-V_kJ_per_mol": 13.2, "centre": "Si2", "centre's_charge": 1.89, "centre's_neighbours": [{"atoms": "Si2–C5", "group": "CH₃, which leaves", "length_ang": 1.853, "bond_order": 0.8, "charge": -0.93}, {"atoms": "Si2–F1", "group": "F", "length_ang": 1.668, "bond_order": 0.56, "charge": -0.57, "hydrogen_bonds_accepted": 1, "angle_from_the_leaving_atom": 118}, {"atoms": "Si2–F3", "group": "F", "length_ang": 1.774, "bond_order": 0.42, "charge": -0.6, "hydrogen_bonds_accepted": 1, "angle_from_the_leaving_atom": 92}, {"atoms": "Si2–F4", "group": "F", "length_ang": 1.674, "bond_order": 0.54, "charge": -0.64, "hydrogen_bonds_accepted": 0, "angle_from_the_leaving_atom": 98}, {"atoms": "Si2–O6", "group": "O(O)", "length_ang": 1.733, "bond_order": 0.62, "charge": -0.53, "hydrogen_bonds_accepted": 0, "angle_from_the_leaving_atom": 123}]}, {"point": "saddle 2", "what": "Between the two ends of its descents, C5–O6 forms, Si2–C5 breaks, O6–O7 breaks and H24 moves from O14 to O10.", "unstable_mode_per_cm": "520i", "that_mode_mostly_changes": ["O6–O7", "C5–O6"], "free_energy_at_25_C_kJ_per_mol": {"ωB97M-V": 158.6, "PBE0-D3(BJ)": 135.2, "r²SCAN-D4": 97.6, "LC-ωPBE-D3(BJ)": 176.6, "ωB97M-V in C-PCM": 180.5}, "energy_without_thermal_terms_by_ωB97M-V_kJ_per_mol": 102.0, "centre": "Si2", "centre's_charge": 1.97, "centre's_neighbours": [{"atoms": "Si2–C5", "group": "CH₃, which leaves", "length_ang": 2.021, "bond_order": 0.51, "charge": -0.79}, {"atoms": "Si2–F1", "group": "F", "length_ang": 1.649, "bond_order": 0.56, "charge": -0.58, "hydrogen_bonds_accepted": 1, "angle_from_the_leaving_atom": 93}, {"atoms": "Si2–F3", "group": "F", "length_ang": 1.635, "bond_order": 0.59, "charge": -0.6, "hydrogen_bonds_accepted": 0, "angle_from_the_leaving_atom": 91}, {"atoms": "Si2–F4", "group": "F", "length_ang": 1.646, "bond_order": 0.59, "charge": -0.61, "hydrogen_bonds_accepted": 0, "angle_from_the_leaving_atom": 171}, {"atoms": "Si2–O6", "group": "O(O)", "length_ang": 1.664, "bond_order": 0.68, "charge": -0.54, "hydrogen_bonds_accepted": 0, "angle_from_the_leaving_atom": 74}], "other_changing_bonds": [{"atoms": "C5–O6", "length_ang": 2.224, "bond_order": 0.27}, {"atoms": "O6–O7", "length_ang": 1.739, "bond_order": 0.61}, {"atoms": "O10–H24", "length_ang": 1.461, "bond_order": 0.22}, {"atoms": "O14–H24", "length_ang": 1.044, "bond_order": 0.6}]}, {"point": "the products' complex", "molecules": "SiCH₄SO₅F₃⁻ + H₃O⁺ + 2 H₂O", "free_energy_at_25_C_kJ_per_mol": {"ωB97M-V": -297.8, "PBE0-D3(BJ)": -288.6, "r²SCAN-D4": -288.6, "LC-ωPBE-D3(BJ)": -300.7, "ωB97M-V in C-PCM": -299.7}, "energy_without_thermal_terms_by_ωB97M-V_kJ_per_mol": -364.2, "centre": "Si2", "centre's_charge": 2.02, "centre's_neighbours": [{"atoms": "Si2–C5", "group": "CH₃(O), which leaves", "length_ang": 2.768, "bond_order": 0, "charge": -0.21}, {"atoms": "Si2–F1", "group": "F", "length_ang": 1.663, "bond_order": 0.56, "charge": -0.62, "hydrogen_bonds_accepted": 0}, {"atoms": "Si2–F3", "group": "F", "length_ang": 1.622, "bond_order": 0.61, "charge": -0.59, "hydrogen_bonds_accepted": 0}, {"atoms": "Si2–F4", "group": "F", "length_ang": 1.622, "bond_order": 0.61, "charge": -0.59, "hydrogen_bonds_accepted": 0}, {"atoms": "Si2–O6", "group": "O(C)", "length_ang": 1.659, "bond_order": 0.68, "charge": -0.72, "hydrogen_bonds_accepted": 1}, {"atoms": "Si2–O7", "group": "O(S)", "length_ang": 1.848, "bond_order": 0.45, "charge": -0.93, "hydrogen_bonds_accepted": 0}]}], "barrier": {"at_25_C_kJ_per_mol": {"ωB97M-V": 158.6, "PBE0-D3(BJ)": 135.2, "r²SCAN-D4": 97.6, "LC-ωPBE-D3(BJ)": 176.6, "ωB97M-V in C-PCM": 180.5}, "range_over_the_methods_kJ_per_mol": 82.9, "that_range_as_percent_of_ωB97M-V's_barrier": 52, "by_ωB97M-V_it_runs": "from the separate reactants to saddle 2", "its_parts_by_ωB97M-V_kJ_per_mol": {"energy_in_a_vacuum": 207.9, "the_continuum": -105.9, "zero_point_energy": 2.5, "thermal_enthalpy": -1.5, "minus_T_times_entropy": 55.6}, "the_same_rise_by_the_structures'_B3LYP-D4_kJ_per_mol": 124.9}, "rates": [{"celsius": 25, "barrier_by_ωB97M-V_kJ_per_mol": 158.6, "log10_of_the_rate_per_second_with_1_mol_per_L_of_etchant_with_its_parts_together": {"ωB97M-V": -15.0, "PBE0-D3(BJ)": -10.9, "r²SCAN-D4": -4.3, "LC-ωPBE-D3(BJ)": -18.1, "ωB97M-V in C-PCM": -18.8}}, {"celsius": 80, "barrier_by_ωB97M-V_kJ_per_mol": 169.4, "log10_of_the_rate_per_second_with_1_mol_per_L_of_etchant_with_its_parts_together": {"ωB97M-V": -12.2, "PBE0-D3(BJ)": -8.7, "r²SCAN-D4": -3.2, "LC-ωPBE-D3(BJ)": -14.8, "ωB97M-V in C-PCM": -15.4}}, {"celsius": 130, "barrier_by_ωB97M-V_kJ_per_mol": 179.1, "log10_of_the_rate_per_second_with_1_mol_per_L_of_etchant_with_its_parts_together": {"ωB97M-V": -10.3, "PBE0-D3(BJ)": -7.3, "r²SCAN-D4": -2.4, "LC-ωPBE-D3(BJ)": -12.6, "ωB97M-V in C-PCM": -13.1}}], "another_path": {"mechanism": "oxidation in one step", "points": ["the reactants' complex", {"point": "saddle 3", "what": "Between the two ends of its descents, Si2–O6 forms, C5–O6 forms, Si2–C5 breaks, O6–O7 breaks, H18 moves from O6 to O13 and H23 moves from O13 to O9.", "unstable_mode_per_cm": "558i", "that_mode_mostly_changes": ["O6–O7", "C5–O6"], "free_energy_at_25_C_kJ_per_mol": {"ωB97M-V": 170.3, "PBE0-D3(BJ)": 146.7, "r²SCAN-D4": 105.8, "LC-ωPBE-D3(BJ)": 189.6, "ωB97M-V in C-PCM": 186.8}, "energy_without_thermal_terms_by_ωB97M-V_kJ_per_mol": 116.4, "centre": "Si2", "centre's_charge": 1.99, "centre's_neighbours": [{"atoms": "Si2–C5", "group": "CH₃, which leaves", "length_ang": 2.002, "bond_order": 0.52, "charge": -0.77}, {"atoms": "Si2–F1", "group": "F", "length_ang": 1.653, "bond_order": 0.56, "charge": -0.61, "hydrogen_bonds_accepted": 0, "angle_from_the_leaving_atom": 89}, {"atoms": "Si2–F3", "group": "F", "length_ang": 1.62, "bond_order": 0.62, "charge": -0.59, "hydrogen_bonds_accepted": 0, "angle_from_the_leaving_atom": 119}, {"atoms": "Si2–F4", "group": "F", "length_ang": 1.627, "bond_order": 0.62, "charge": -0.59, "hydrogen_bonds_accepted": 0, "angle_from_the_leaving_atom": 131}, {"atoms": "Si2–O6", "group": "O(O)", "length_ang": 1.696, "bond_order": 0.58, "charge": -0.52, "hydrogen_bonds_accepted": 1, "angle_from_the_leaving_atom": 71}], "other_changing_bonds": [{"atoms": "C5–O6", "length_ang": 2.159, "bond_order": 0.32}, {"atoms": "O6–O7", "length_ang": 1.8, "bond_order": 0.54}, {"atoms": "O9–H23", "length_ang": 1.523, "bond_order": 0.19}, {"atoms": "O13–H23", "length_ang": 1.035, "bond_order": 0.63}]}, "the products' complex"], "barrier_at_25_C_kJ_per_mol": {"ωB97M-V": 170.3, "PBE0-D3(BJ)": 146.7, "r²SCAN-D4": 105.8, "LC-ωPBE-D3(BJ)": 189.6, "ωB97M-V in C-PCM": 186.8}}, "net_reaction": {"about": "That bond's reaction with the neutral reagent, between separate molecules in the continuum with no explicit water, each at 1 mol/L but for water, which is pure. The path's own products may differ from these, as by taking up water. Against eight measured equilibria, ωB97M-V's net reactions are 28 kJ/mol (109%) too favourable for the four in which HF replaces a borate's OH, and 6 (47%) off on average for the rest.", "smiles": "C[Si](F)(F)F + O=S(=O)(O)OO >> CO[Si](F)(F)F + O=S(=O)(O)O", "free_energy_at_25_C_kJ_per_mol": {"ωB97M-V": -328.6, "PBE0-D3(BJ)": -322.3, "r²SCAN-D4": -318.2, "LC-ωPBE-D3(BJ)": -330.8, "CCSD(T)": -338.3, "ωB97M-V in C-PCM": -330.8}, "energy_without_thermal_terms_by_ωB97M-V_kJ_per_mol": -336.3}, "starts_in_the_search": 8786, "doubts": ["Some of these results are doubtful; see the notes after them."], "series": ["Si–CH₃, with OH or F on the centre, in which what changes is the number of F groups on the centre", "SiF₃ bound to an organic group, in which what changes is the group that leaves", "SiF₃ bound to a bridging C, in which what changes is the group that leaves", "SiF₃–CH₃ with each etchant"], "structures_ang": {"the separate cluster": ["C -0.373 -0.771 -0.523", "Si 0.302 0.623 0.422", "F 0.434 0.323 1.987", "F 1.766 1.061 -0.048", "F -0.587 1.948 0.321", "H 0.281 -1.651 -0.417", "H -0.444 -0.506 -1.590", "H -1.378 -1.027 -0.152"], "the reactants' complex": ["F -1.757 -0.404 0.720", "Si -2.470 -0.153 -0.699", "F -3.977 0.210 -0.299", "F -1.869 1.213 -1.263", "C -2.385 -1.564 -1.835", "O 0.826 -1.355 1.537", "O 0.831 -2.227 0.395", "S 1.542 -1.461 -0.903", "O 2.889 -1.119 -0.482", "O 1.429 -2.508 -1.887", "O 0.702 -0.290 -1.156", "O 3.378 1.263 0.988", "O 1.089 1.989 0.133", "O -0.638 2.207 2.010", "H -1.344 -1.787 -2.106", "H -2.833 -2.450 -1.358", "H -2.953 -1.332 -2.751", "H -0.066 -0.954 1.479", "H 0.389 2.071 0.883", "H 3.412 1.101 1.944", "H 3.360 0.372 0.574", "H 2.011 1.793 0.557", "H 0.876 1.161 -0.392", "H -1.115 1.368 2.123", "H -1.325 2.857 1.789"], "saddle 1": ["F -2.197 -0.809 1.755", "Si -0.692 -0.542 2.312", "F -1.243 -0.268 3.874", "F 0.081 -1.908 2.763", "C 0.164 1.095 2.135", "O -0.082 -0.936 0.514", "O -0.505 -2.226 0.024", "S -1.058 -2.053 -1.532", "O -1.630 -3.361 -1.739", "O -2.043 -0.963 -1.474", "O 0.098 -1.714 -2.333", "O -1.189 1.442 -1.313", "O 2.170 -0.535 -0.261", "O 1.346 1.508 -1.771", "H 0.630 1.278 1.159", "H -0.578 1.889 2.320", "H 0.934 1.179 2.919", "H 1.123 -0.774 0.161", "H 2.751 -0.250 0.467", "H -1.654 1.978 -1.982", "H -0.182 1.476 -1.517", "H 2.016 0.263 -0.845", "H -1.526 0.470 -1.386", "H 1.718 2.375 -1.535", "H 1.546 1.388 -2.716"], "intermediate 1": ["F -1.063 1.038 -1.363", "Si -0.498 -0.471 -1.795", "F 1.131 0.191 -1.558", "F -2.055 -1.079 -1.705", "C -0.187 -0.794 -3.593", "O 0.089 -1.514 -0.543", "O -0.805 -2.402 0.150", "S -0.890 -1.908 1.725", "O -1.714 -0.699 1.728", "O -1.519 -3.055 2.326", "O 0.487 -1.648 2.134", "O -1.169 1.762 1.205", "O 2.024 0.112 0.875", "O 1.241 2.348 1.969", "H 0.625 -1.531 -3.701", "H -1.078 -1.176 -4.111", "H 0.148 0.129 -4.092", "H 1.802 1.003 1.305", "H -1.128 1.703 0.217", "H -0.245 2.037 1.534", "H -1.348 0.809 1.511", "H 1.724 0.153 -0.085", "H 1.453 -0.582 1.333", "H 1.604 3.173 1.601", "H 1.369 2.403 2.932"], "saddle 2": ["F -0.683 -2.175 0.121", "Si 0.934 -2.083 -0.188", "F 1.635 -3.544 0.030", "F 0.740 -2.331 -1.804", "C 1.359 -1.545 1.714", "O 1.698 -0.607 -0.274", "O 2.047 0.116 -1.817", "S 1.025 1.255 -2.095", "O 1.534 1.896 -3.293", "O -0.299 0.631 -2.291", "O 1.001 2.165 -0.933", "O -0.102 1.879 1.309", "O -1.943 0.079 1.107", "O -2.481 1.137 -1.179", "H 0.910 -0.613 2.065", "H 2.430 -1.584 1.941", "H 0.844 -2.402 2.185", "H -2.598 -0.008 1.820", "H -0.797 1.131 1.305", "H 0.352 1.935 0.373", "H 0.581 1.661 1.969", "H -2.635 2.095 -1.082", "H -1.603 -0.819 0.914", "H -1.559 0.995 -1.649", "H -2.390 0.735 -0.246"], "the products' complex": ["F -2.683 -1.331 -2.041", "Si -1.537 -1.218 -0.843", "F -1.164 -2.791 -0.972", "F -2.657 -0.828 0.264", "C -0.873 0.466 -2.936", "O -0.637 -0.059 -1.617", "O -0.241 -1.088 0.468", "S -0.174 -1.383 1.948", "O 1.229 -1.417 2.311", "O -0.841 -0.147 2.641", "O -0.969 -2.516 2.330", "O 0.141 2.121 1.767", "O 1.256 1.294 -0.497", "O 3.000 -0.292 0.447", "H -0.065 1.181 -3.144", "H -0.849 -0.339 -3.683", "H -1.841 0.983 -2.980", "H 0.854 1.694 0.332", "H 0.763 2.545 2.383", "H -0.576 2.765 1.635", "H -0.439 0.736 2.340", "H 0.521 0.726 -0.920", "H 1.997 0.644 -0.167", "H 3.305 -0.961 -0.186", "H 2.479 -0.784 1.120"], "saddle 3": ["F 1.350 -2.991 2.301", "Si 0.772 -2.163 0.992", "F 2.219 -1.929 0.301", "F 0.087 -3.485 0.338", "C 0.041 -0.769 2.229", "O -0.115 -1.031 0.092", "O -0.139 -1.342 -1.681", "S 0.130 0.003 -2.404", "O -0.953 0.942 -1.988", "O 0.080 -0.309 -3.818", "O 1.441 0.522 -1.979", "O -0.482 2.806 0.096", "O -2.485 -0.124 -0.290", "O 1.798 1.814 0.202", "H -0.526 0.118 1.934", "H 1.003 -0.452 2.667", "H -0.553 -1.388 2.917", "H -1.702 -0.657 0.067", "H 0.857 2.302 0.263", "H -0.771 2.303 -0.698", "H -0.488 3.742 -0.165", "H -3.145 -0.748 -0.650", "H -2.031 0.374 -1.075", "H 1.901 1.236 0.979", "H 1.710 1.224 -0.631"]}, "notes_on_the_results": {"doubts": ["The structures' own method gives a barrier 34 kJ/mol lower, so ωB97M-V's own saddle may lie elsewhere."]}, "run_times": ["search by a learned potential (OrbMol-v2) plus a model of solvation (25 atoms): 746 s on 32 vCPUs (AMD EPYC).", "convergence of saddles, with the descents to their ends, by B3LYP-D4 in C-PCM water, in PySCF, 4 runs (25 atoms): 119 to 999 s each on 8 vCPUs (AMD EPYC, Intel Xeon).", "relaxation of the lowest candidates by B3LYP-D4 in C-PCM water, in PySCF, 4 runs (17 to 25 atoms): 199 to 704 s each on 8 vCPUs (AMD EPYC, Intel Xeon).", "vibrations by B3LYP-D4 in C-PCM water, in PySCF, 7 runs (17 to 25 atoms): 281 to 1,205 s each on 16 vCPUs (AMD EPYC, Intel Xeon).", "search by a learned potential (OrbMol-v2) plus a model of solvation, 4 runs (7 to 9 atoms): 21 to 193 s each on 4 vCPUs (AMD EPYC, Intel Xeon).", "relaxation of the lowest candidates by B3LYP-D4 in C-PCM water, in PySCF, 4 runs (7 to 9 atoms): 19 to 68 s each on 4 vCPUs (AMD EPYC).", "vibrations by B3LYP-D4 in C-PCM water, in PySCF, 4 runs (7 to 9 atoms): 71 to 151 s each on 4 vCPUs (AMD EPYC).", "search by a learned potential (OrbMol-v2) plus a model of solvation (17 atoms): 750 s on 16 vCPUs (AMD EPYC).", "def2-TZVPD single points in PySCF, in four functionals in SMD water, and in ωB97M-V also in C-PCM and a vacuum, 6 runs (25 atoms): 612 to 732 s each on 8 vCPUs (AMD EPYC, Intel Xeon).", "def2-TZVPD single points in PySCF, in four functionals in SMD water, and in ωB97M-V also in C-PCM and a vacuum, 5 runs (7 to 17 atoms): 83 to 347 s each on 4 vCPUs (AMD EPYC)."]}